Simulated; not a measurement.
{"formula": "Cu2MnSiSe4", "space_group": "Pmn2_1", "property": "phonon spectrum", "method": {"name": "harmonic phonons by finite displacements in r²SCAN", "program": "The DFT code for the forces and phonopy 4.13 for the interpolation, with our own scripts for the force constants and sums", "known_error": "In our tests of r²SCAN on magnetic insulators, mostly with a U, the highest optical frequency at Γ, without any longitudinal shift, was typically 1% from the measured one and at worst 35% (17 crystals), and the entropy, which lacks the spins' part, up to 22% too low (4)."}, "notes": ["The force constants are from frozen waves at 8 distinct wavevectors, on a superlattice that is at least 12 Å across.", "Its magnetic state has less symmetry than its space group, as has any distortion that comes with it, which can split modes, and where it makes two kinds of one named point, the softer is listed.", "The LO–TO splitting is from Born charges and ε∞ found by perturbation theory with PBEsol+U, on the crystal as relaxed in PBEsol+U, with a U of 3.9 eV on Mn, so the longitudinal modes and the highest frequency are less sure than the rest.", "The optical frequencies at Γ are without the shift of the longitudinal modes.", "The sums over the modes are given whether or not the crystal survives to each temperature, and leave out anharmonicity, thermal expansion and the spins' part.", "An instability between the calculated wavevectors could be missed, as could a weak one to a uniform strain.", "The Debye temperature is that of a Debye spectrum with the same mean frequency, and can lie far from the usual one, which rests on the sound waves.", "The dispersion's lines are in the reciprocal axes of the conventional cell, and run from Γ up to the wave that doubles the primitive cell. A point with * is interpolated, which is least sure for the lowest branches, and can make a real mode imaginary. At ζ = 0 the longitudinal modes have their shift for that direction. The moments make some equivalent directions unlike. Each line is only one of those, and its indices don't say which.", "Wavevectors q are in the reciprocal axes of the conventional cell.", "The remaining notes are on the crystal's structure and ground state.", "r²SCAN can choose the wrong magnetic order, or give one to a crystal that really has none."], "caution": "The crystal's structure or ground state is in some doubt; see the notes after the results.", "values": {"has_imaginary_modes": false, "highest_frequency_cm-1": 425, "optical_frequencies_at_gamma_cm-1": [45, 50, 56, 57, 67, 68, 70, 70, 80, 86, 94, 98, 99, 102, 130, 140, 143, 150, 158, 162, 166, 170, 170, 172, 179, 191, 192, 192, 194, 200, 200, 206, 209, 210, 213, 217, 220, 226, 230, 385, 385, 392, 396, 402, 409], "highest_longitudinal_frequency_at_gamma_cm-1": 421, "frequencies_at_zone_boundary_cm-1": {"q = (1/2, 0, 0)": [41, 41, 41, 41, 60, 60, 70, 70, 72, 72, 83, 83, 91, 91, 101, 101, 111, 111, 135, 135, 152, 152, 162, 162, 163, 163, 178, 178, 193, 193, 196, 196, 202, 202, 207, 207, 215, 215, 221, 221, 227, 227, 386, 386, 398, 398, 404, 404], "q = (0, 1/2, 0)": [41, 42, 46, 48, 51, 55, 56, 62, 64, 66, 80, 82, 87, 90, 95, 101, 104, 112, 146, 147, 151, 155, 165, 165, 169, 175, 178, 179, 188, 189, 193, 195, 198, 200, 204, 206, 211, 211, 218, 222, 229, 230, 388, 390, 392, 398, 400, 425], "q = (0, 0, 1/2)": [42, 42, 46, 46, 57, 57, 59, 59, 60, 60, 79, 79, 86, 86, 93, 93, 119, 119, 145, 145, 156, 156, 159, 159, 180, 180, 184, 184, 191, 191, 194, 194, 198, 198, 202, 202, 209, 209, 218, 218, 231, 231, 391, 391, 404, 404, 408, 408], "q = (0, 1/2, 1/2)": [49, 49, 58, 58, 60, 60, 61, 61, 61, 61, 78, 78, 84, 84, 86, 86, 128, 128, 137, 137, 157, 157, 160, 160, 179, 179, 186, 186, 189, 189, 194, 194, 197, 197, 201, 201, 211, 211, 217, 217, 229, 229, 396, 396, 399, 399, 411, 411], "q = (1/2, 1/2, 0)": [50, 50, 53, 53, 54, 54, 62, 62, 75, 75, 84, 84, 93, 93, 102, 102, 119, 119, 128, 128, 150, 150, 162, 162, 167, 167, 180, 180, 189, 189, 194, 194, 200, 200, 207, 207, 213, 213, 220, 220, 228, 228, 388, 388, 392, 392, 411, 411], "q = (1/2, 0, 1/2)": [51, 51, 57, 57, 59, 59, 62, 62, 65, 65, 83, 83, 90, 90, 98, 98, 128, 129, 132, 132, 149, 149, 157, 157, 171, 171, 187, 187, 192, 192, 196, 196, 198, 198, 206, 206, 210, 211, 218, 218, 230, 230, 392, 393, 398, 398, 406, 406], "q = (1/2, 1/2, 1/2)": [52, 52, 57, 57, 62, 62, 64, 64, 71, 71, 83, 83, 85, 85, 96, 96, 136, 136, 141, 141, 146, 146, 155, 155, 170, 170, 188, 188, 191, 191, 193, 193, 196, 196, 204, 204, 210, 210, 219, 219, 229, 229, 394, 394, 399, 399, 407, 407]}, "dispersion_cm-1": {"(ζ, 0, 0)": {"ζ = 0": [0, 0, 0, 45, 50, 56, 57, 67, 68, 70, 70, 80, 86, 94, 98, 99, 102, 130, 140, 143, 150, 159, 162, 166, 170, 171, 172, 179, 192, 192, 192, 194, 200, 207, 207, 209, 213, 214, 217, 220, 226, 230, 385, 392, 396, 398, 402, 409], "ζ = 1/4*": [21, 21, 45, 52, 54, 57, 59, 66, 69, 72, 72, 82, 89, 94, 97, 100, 103, 124, 134, 147, 149, 154, 161, 163, 166, 168, 174, 179, 192, 194, 194, 194, 202, 205, 206, 210, 211, 216, 219, 220, 226, 229, 385, 391, 395, 401, 401, 406], "ζ = 1/2": [41, 41, 41, 41, 60, 60, 70, 70, 72, 72, 83, 83, 91, 91, 101, 101, 111, 111, 135, 135, 152, 152, 162, 162, 163, 163, 178, 178, 193, 193, 196, 196, 202, 202, 207, 207, 215, 215, 221, 221, 227, 227, 386, 386, 398, 398, 404, 404]}, "(0, ζ, 0)": {"ζ = 0": [0, 0, 0, 45, 50, 56, 57, 67, 68, 70, 70, 80, 86, 94, 98, 99, 102, 131, 140, 145, 150, 158, 162, 166, 170, 170, 172, 179, 191, 192, 193, 194, 200, 200, 207, 209, 210, 213, 217, 220, 226, 234, 385, 385, 392, 396, 403, 421], "ζ = 1/4*": [24, 24, 46, 50, 51, 60, 62, 62, 64, 67, 67, 82, 83, 89, 96, 101, 102, 125, 145, 145, 149, 158, 164, 166, 171, 172, 173, 180, 190, 190, 194, 194, 198, 200, 205, 206, 210, 213, 217, 221, 227, 233, 386, 386, 395, 398, 399, 423], "ζ = 1/2": [41, 42, 46, 48, 51, 55, 56, 62, 64, 66, 80, 82, 87, 90, 95, 101, 104, 112, 146, 147, 151, 155, 165, 165, 169, 175, 178, 179, 188, 189, 193, 195, 198, 200, 204, 206, 211, 211, 218, 222, 229, 230, 388, 390, 392, 398, 400, 425]}, "(0, 0, ζ)": {"ζ = 0": [0, 0, 0, 45, 50, 56, 57, 67, 68, 70, 70, 80, 86, 94, 98, 99, 103, 130, 140, 143, 150, 158, 162, 166, 170, 171, 172, 179, 191, 192, 192, 198, 200, 200, 207, 209, 210, 213, 220, 220, 230, 231, 385, 392, 396, 399, 402, 409], "ζ = 1/4*": [25, 26, 47, 53, 53, 57, 60, 61, 63, 67, 68, 77, 85, 92, 93, 94, 99, 134, 147, 147, 149, 158, 158, 164, 173, 176, 176, 181, 191, 193, 193, 197, 198, 200, 205, 206, 207, 213, 219, 220, 230, 230, 387, 392, 399, 403, 404, 409], "ζ = 1/2": [42, 42, 46, 46, 57, 57, 59, 59, 60, 60, 79, 79, 86, 86, 93, 93, 119, 119, 145, 145, 156, 156, 159, 159, 180, 180, 184, 184, 191, 191, 194, 194, 198, 198, 202, 202, 209, 209, 218, 218, 231, 231, 391, 391, 404, 404, 408, 408]}}, "density_of_states": {"bin_width_cm-1": 25, "percent_of_modes": [0, 4, 17, 12, 3, 7, 11, 15, 15, 4, 0, 0, 0, 0, 0, 8, 5]}, "mean_frequency_cm-1": 171, "mean_frequency_by_element_cm-1": {"Cu": 118, "Mn": 153, "Si": 350, "Se": 158}, "debye_temperature_of_the_mean_frequency_K": 329, "widest_gap_cm-1": 151, "branch_groups": [{"branches": 42, "range_cm-1": [0, 234], "kinetic_energy_percent": {"Se": 55, "Cu": 29, "Mn": 14}}, {"branches": 6, "range_cm-1": [385, 425], "kinetic_energy_percent": {"Si": 83, "Se": 16}}], "zero_point_energy_meV_per_atom": 31.9, "vibrational_free_energy_meV_per_atom": {"50 K": 31, "100 K": 26, "200 K": 5, "298 K": -26, "600 K": -166, "1000 K": -410}, "vibrational_entropy_J_per_K_mol_atoms": {"50 K": 4.9, "100 K": 13.3, "200 K": 26.4, "298 K": 35.3, "600 K": 52.1, "1000 K": 64.7}, "isochoric_heat_capacity_J_per_K_mol_atoms": {"50 K": 8.3, "100 K": 15.8, "200 K": 21.5, "298 K": 23.2, "600 K": 24.5, "1000 K": 24.8}, "isochoric_specific_heat_at_298_K_J_per_g_K": 0.353, "mean_on_site_force_constant_N_per_m": {"Cu": 63, "Mn": 92, "Si": 223, "Se": 144}, "rms_displacement_along_one_axis_at_298_K_Å": {"Cu": 0.134, "Mn": 0.124, "Si": 0.094, "Se": 0.103}, "rms_displacement_along_one_axis_at_0_K_Å": {"Cu": 0.054, "Mn": 0.052, "Si": 0.049, "Se": 0.043}, "rms_displacement_by_axis_at_298_K_Å": {"Cu": {"a": 0.134, "b": 0.14, "c": 0.128}, "Mn": {"a": 0.121, "b": 0.129, "c": 0.121}, "Si": {"a": 0.095, "b": 0.095, "c": 0.093}, "Se": {"a": 0.104, "b": 0.104, "c": 0.1}}}, "structure": {"cell": {"a": 7.906, "b": 6.755, "c": 6.498}, "sites": [["Cu", "4b", 0.2521, 0.1765, 0], ["Mn", "2a", 0, 0.6544, 0.0099], ["Si", "2a", 0, 0.3257, 0.5094], ["Se", "2a", 0, 0.3085, 0.1552], ["Se", "2a", 0, 0.6488, 0.6181], ["Se", "4b", 0.2343, 0.161, 0.6314]], "relaxed_in": "r²SCAN", "starting_structure": "a calculated one from the Materials Project"}, "ground_state": {"method": "r²SCAN", "program": "dft", "energy_above_hull_meV_per_atom": 3, "magnetic_order": "antiferromagnetic"}, "notes_on_the_results": {"notes": ["The zone's boundary is listed only where a wave doubles the cell. The softest mode there has 54% of its kinetic energy on Se and 34% on Cu. Cu moves furthest.", "The forces are those of its calculated antiferromagnetic order at 0 K.", "The remaining notes are on the crystal's structure and ground state.", "Without a U, the gap in r²SCAN of a compound with moments on an open d shell can be several times too narrow."]}, "run_times": {"this_property": ["r²SCAN single point, 217 runs (spin-polarised): from 38 s (32 atoms, 32 k-points) to 2.5 min (64 atoms, 16 k-points) on 16 vCPUs (AMD EPYC), summing to 5.5 h.", "PBEsol+U single point (32 atoms, 16 k-points, spin-polarised): 48 s on 4 vCPUs (AMD EPYC).", "PBEsol+U single point, 2 runs (32 atoms, spin-polarised): 45 s (54 k-points) and 57 s (64 k-points) on 16 vCPUs (AMD EPYC).", "PBEsol+U relaxation (32 atoms, 32 k-points, spin-polarised, 6 steps): 55 s on 16 vCPUs (AMD EPYC).", "PBEsol+U single point with band energies, 2 runs (32 atoms, 54 k-points, spin-polarised): 39 s (bands at 6 k-points) and 4.5 min (bands at 91 k-points) on 16 vCPUs (AMD EPYC).", "PBEsol+U DFPT permittivity and Born charges with their ground state (32 atoms, 32 k-points, spin-polarised): 57 min on 32 vCPUs (Intel Xeon).", "phonopy, phonon spectrum and thermal properties from given force constants (16 atoms): 5 s on 4 vCPUs (Intel Xeon).", "phonopy, phonon density of states from given force constants (16 atoms): 4 s on 4 vCPUs (Intel Xeon).", "phonopy, phonon dispersion from given force constants (16 atoms): 3 s on 4 vCPUs (Intel Xeon).", "Together these used 121 vCPU-hours."]}}